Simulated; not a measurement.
{"film": "amorphous In–Ga oxide (In:Ga = 3:1)", "defect": "one added O", "series": "Added O atoms in amorphous In–Ga oxide (In:Ga = 3:1), from site to site", "method": "Plane-wave PAW DFT in our DFT code, at the one k-point (¼, ¼, ¼) and at the film's own fixed lattice. r²SCAN found the structures, with the middle of a smooth cutoff at 330 eV in the searches and then at 540 eV. HSE06, DD-PBE0 and HISS are single points at those structures, at 510 eV. DD-PBE0 has 1/ε∞ = 0.255 of exact exchange, by the film's calculated ε∞, and HISS is a double range-separated hybrid. An even number of electrons was relaxed without spin, and then tested for a lower magnetic state in r²SCAN, but in the hybrids only at a peroxide's saddles with a narrow gap. \"HSE06, relaxed\" is no single point, but has each structure converged again in HSE06. At each charge DFT relaxed starting structures about the site. Where a first round of those gave a form of the wanted sort, with an even number of electrons, a learned potential proposed more. The lowest form of that sort was taken, which needn't be the lowest in the cell. Where hops were searched, it then settled, step by step, into any lower minimum that it reaches with its charge kept, either over less than 0.2 eV or, if that minimum is no hop away, by a way no higher than its lowest hop. The film wasn't annealed about it. At −2 the added O is an oxide ion like the rest, and is taken to be the one that is left over when all O are matched to the perfect film's sites by the least movement. At 0 two O are bonded, as a peroxide. The first starts lay within about 3.5 Å of the chosen O, and were followed wherever they relaxed to. The charge −1, which has one hole within 4.2 Å of the added O, was searched from their forms. A single hole counts as trapped if two atoms have at least 0.45 of its spin in r²SCAN, by Hirshfeld's moments. r²SCAN tends to spread a hole, and to distort the film too little about it. It may find none where a hybrid would, and the hybrids' single points may bind one too weakly. That, or a missed form, would make the correlation energy U too low. So a hole was also relaxed in HSE06 directly, with the metals pushed back from one O near the defect, and the spin set there. It began from r²SCAN's lowest minimum, or from the form with no hole, and r²SCAN's starts may include its result. In \"HSE06, relaxed\", levels and comparisons between sites take the lower of the two forms, unless that hole went over 4.2 Å away. Where it's over 0.1 eV the lower, those comparisons leave out the other methods' values that involve this charge, as a film's means always do. They leave out those values in every method where HSE06's hole didn't stay at the defect, and r²SCAN's lies over 0.2 eV above one that spread or went elsewhere. A formation energy has the Fermi level at the same method's conduction edge, counts O from ½O₂ at rest, and has Kumagai and Oba's correction for a charge's images. A level (q/q′) is the Fermi level at which those charges' lowest forms tie. Unless they say otherwise, levels are counted from the same method's conduction edge in the perfect cell, with its atoms at rest, so a positive one is in the band. The valence edge is that cell's highest filled level, and a level under it means that the holes would rather be in the band. Two charges' forms may lie at different places, and what is calculated from both then includes the energy of that move. The edges are from a 2×2×2 mesh through Γ. Electrons that spread over more than a quarter of the atoms are the band's, and give no value. Atoms' charges and spins, lengths and harmonic wavenumbers are r²SCAN's, the last with all but the defect's own atoms held. A free energy adds the ideal gases, those atoms' modes and an O₂'s spin states, less the chosen O's three modes for each O of the film that those atoms include or replace, and no other change in the film's vibrations or edges. To see whether the glass itself had relaxed, each of r²SCAN's forms was undone and relaxed, which can miss a gain. A form one hop away wasn't, and may include one. It's the end of a hop that was recorded, and others may end lower. In, Ga and Zn count as bonded to O, F or N within 2.65, 2.35 and 2.5 Å, and to Cl within 0.35 more. Two anions are bonded within 2.1 Å, or 2.3 with Cl. A metal's count of O leaves out an added O₂. Its bond to O is broken or made if it passes that length by 0.15 Å on both sides. Coordinates are in Å from the middle of the defect's anions, or from the O that has most of a lone hole, as are a form's distances to the chosen site and to other forms. The film's change leaves out any atom that is added or taken out, with its bonds.", "film's_making": "The film is modelled by 8 cubic, periodic and stoichiometric cells of 180 atoms, with no surface and no hydrogen of their own. A learned potential cooled each from a melt, at 10 K/ps from 1,900 to 700 K, at no pressure. r²SCAN relaxed the cells to zero pressure, though a cube keeps a shear stress of about 1 GPa, and aged them: it put a vacancy (neutral, and +2) or a proton at each O, or a hydride beside each metal atom, relaxed, undid that and relaxed again, and kept any form that was over 0.04 eV lower with no O–O or metal–metal bond. A wider search can still find lower ones. A sputtered or ALD film isn't made so, and its structure may differ.", "known_errors": "At 30 sites of ten such defects in three compositions, r²SCAN's search was repeated with up to twice the starts and other random shakes. Of their 55 forms, 51 kept their energy within 0.05 eV. The other four differed by 0.3 to 0.5 eV (20 to 35% of r²SCAN's mean gap), two each way, so a search can miss a lower form. In cells four times as large, relaxed again in r²SCAN at the lower cutoff and with no new search, 55 formation energies moved by 0.13 eV, and 39 levels by 0.12 (root mean squares; both about 9% of that gap). Those of charged added O, of two holes and of two trapped electrons moved by up to 0.5. At the same structures, 16 r²SCAN levels differed in VASP by 0.04 eV, and 47 formation energies by 0.08 (root mean squares; 3 and 6% of that gap). From each method's conduction edge, 27 two-electron levels of added O, and of N, F or Cl in an O's place, lay on average 0.60 eV higher in r²SCAN than in the RPA with G₀W₀'s edge, and 0.42 higher in HSE06 (20 and 14% of G₀W₀'s gap). DD-PBE0's and HISS's differed from the RPA's by 2 and 4% of it (root mean squares).", "lab_check": "No energy or level of this defect in an amorphous film was compared with a measurement, so those and their trends with composition are unchecked. We found no sound measured energy of a peroxide of In, Ga or Zn. In crystals, the enthalpies of making Li₂O₂, SrO₂ and BaO₂ from their metals' oxides and O₂ were compared with measured ones, at 298 K and with r²SCAN's harmonic modes. HSE06's were too high by 0.29 eV for each added O (a root mean square; 49% of their size), which misses our bar of 0.2 eV, DD-PBE0's by 49%, HISS's by 41% and r²SCAN's by 27%. HSE06's changes between metals were off by 17% of the measured changes, within our bar of 50%. HSE06's gap of amorphous InGaZnO₄ is 21% under measured ones, and DD-PBE0's and HISS's are 8 to 9% over.", "cell": {"atoms": "In54 Ga18 O108", "side_Å": 13.36, "film's_density_g/cm³": 6.51}, "site": "cell 2, site 76, an O that was chosen at random, apart from its cell's others, though its defect then led to a lower form of the cell", "cell's_gap_eV": {"r²SCAN": 1.27, "HSE06": 2.23, "DD-PBE0": 2.97, "HISS": 3.14, "HSE06, relaxed": 2.36}, "calculated_static_permittivity_in_the_correction": 15.0, "charges": [{"charge": "0", "starting_structures": "45", "it_is": "a peroxide ion", "bonds": ["O–O at 1.453 Å"], "its_anions": [{"atom": "O", "its_metals_(and_how_many_O_each_has)": "In at 2.16 Å (5 O), In at 2.25 Å (6 O), In at 2.45 Å (6 O)", "Bader_charge_e": -0.71}, {"atom": "O", "its_metals_(and_how_many_O_each_has)": "Ga at 2.01 Å (5 O), In at 2.10 Å (6 O)", "Bader_charge_e": -0.69}], "from_the_chosen_site_Å": 2.68, "film's_change": {"furthest_move": "In by 0.70 Å", "move_over_0.5_Å": "1 In and 1 O", "bonds_broken": "1 In–O", "bonds_made": "1 In–O"}, "atoms_within_3.5_Å_xyz": "O 0.73 -0.03 -0.02; O -0.73 0.03 0.02; Ga -1.94 -1.57 0.12; In -1.63 1.41 -1.27; In 1.51 -1.97 0.52; In 1.94 1.16 -1.49; O 0.13 -0.09 2.72; In 1.63 1.18 1.91; O -0.45 -2.69 0.78; O 0.17 1.93 -2.42; O 1.84 2.60 0.28; O 2.88 -0.54 1.30; In -1.50 1.24 2.67; O -3.20 -0.36 -0.83; O -1.54 -0.17 -2.95; O -0.16 -2.81 -1.91; O 0.10 2.69 2.18", "its_own_atoms'_wavenumbers_cm⁻¹": [926, 571, 459, 341, 269, 206], "formation_energy_eV": {"r²SCAN": 0.52, "HSE06": 0.72, "DD-PBE0": 0.71, "HISS": 0.71, "HSE06, relaxed": 0.73}, "to_add_for_a_free_energy_eV": {"against": "0.2 bar of O₂"}}, {"charge": "−1", "starting_structures": "17, of which 14 trapped their charge on other atoms", "its_anions": [{"atom": "O", "its_metals_(and_how_many_O_each_has)": "Ga at 1.83 Å (4 O), In at 2.11 Å (7 O), In at 2.26 Å (5 O)", "Bader_charge_e": -1.04, "spin": 0.39}], "atoms_with_at_least_0.1_of_the_hole's_spin": [{"atom": "O", "its_metals_(and_how_many_O_each_has)": "In at 2.19 Å (6 O), In at 2.27 Å (6 O), In at 2.28 Å (5 O), In at 2.46 Å (7 O)", "Bader_charge_e": -1.02, "spin": 0.49, "is_the_defect's_own_atom": false}, {"atom": "O", "its_metals_(and_how_many_O_each_has)": "Ga at 1.83 Å (4 O), In at 2.11 Å (7 O), In at 2.26 Å (5 O)", "Bader_charge_e": -1.04, "spin": 0.39, "from_the_first_Å": 2.23, "is_the_defect's_own_atom": true}], "from_the_chosen_site_Å": 2.55, "film's_change": {"furthest_move": "O by 1.05 Å", "move_over_0.5_Å": "3 O and 1 Ga", "bonds_broken": "3 In–O and 1 Ga–O", "bonds_made": "3 In–O and 1 Ga–O"}, "atoms_within_3.5_Å_xyz": "O 0.00 0.00 0.00; Ga -1.40 -0.97 0.67; In -0.16 2.06 -0.42; O -0.49 0.35 -2.15; In 1.99 -0.72 0.78; O 1.92 1.45 0.57; O 0.77 -2.30 1.41; O 0.94 -2.32 -1.27; O -2.82 0.00 -0.12; O -1.73 -0.51 2.40; O -1.50 -2.69 0.01; O -1.69 2.07 1.71; In -0.60 -1.89 -2.54; O 1.31 2.55 -1.97; O 1.22 0.42 3.25", "formation_energy_eV": {"r²SCAN": 0.61, "HSE06": 0.96, "DD-PBE0": 0.63, "HISS": 0.64, "HSE06, relaxed": 0.91}, "of_which_the_images'_correction_in_r²SCAN_eV": 0.05, "the_hole_as_it_relaxed_in_HSE06_directly,_with_that_method's_lengths_and_spins": {"its_anions": [{"atom": "O", "its_metals_(and_how_many_O_each_has)": "Ga at 1.82 Å (4 O), In at 2.10 Å (6 O), In at 2.27 Å (5 O)", "spin": 0.37}], "atoms_with_at_least_0.1_of_the_hole's_spin": [{"atom": "O", "its_metals_(and_how_many_O_each_has)": "In at 2.22 Å (6 O), In at 2.27 Å (5 O), In at 2.30 Å (6 O), In at 2.39 Å (6 O)", "spin": 0.55, "is_the_defect's_own_atom": false}, {"atom": "O", "its_metals_(and_how_many_O_each_has)": "Ga at 1.82 Å (4 O), In at 2.10 Å (6 O), In at 2.27 Å (5 O)", "spin": 0.37, "from_the_first_Å": 2.2, "is_the_defect's_own_atom": true}], "from_the_chosen_site_Å": 2.57, "from_the_other_charges'_forms_Å": {"0": 1.4, "−2": 0.7}, "film's_change": {"furthest_move": "O by 1.05 Å", "move_over_0.5_Å": "3 O and 1 Ga", "bonds_broken": "3 In–O and 1 Ga–O", "bonds_made": "3 In–O and 1 Ga–O"}, "formation_energy_eV": {"HSE06, relaxed": 0.91}}}, {"charge": "−2", "starting_structures": "40", "it_is": "an oxide ion", "its_anions": [{"atom": "O", "its_metals_(and_how_many_O_each_has)": "Ga at 1.82 Å (4 O), In at 2.13 Å (5 O), In at 2.19 Å (6 O), In at 2.37 Å (6 O)", "Bader_charge_e": -1.3}], "from_the_chosen_site_Å": 2.46, "film's_change": {"furthest_move": "In by 1.63 Å", "move_over_0.5_Å": "3 In, 9 O and 1 Ga", "bonds_broken": "7 In–O and 1 Ga–O", "bonds_made": "8 In–O and 2 Ga–O"}, "atoms_within_3.5_Å_xyz": "O 0.00 0.00 0.00; Ga -1.43 -1.13 -0.01; In 0.37 1.50 -1.46; In 1.92 -1.02 0.24; In -0.36 1.00 2.11; O 2.33 0.98 -0.47; O -1.81 -0.78 1.78; O 1.42 -0.10 2.42; O -0.50 0.13 -2.87; O -2.84 -0.21 -0.80; O -1.93 1.91 1.18; O 0.94 -2.75 0.77; O 0.91 -2.44 -1.86; O -1.46 -2.89 -0.54; O 0.15 3.41 -0.57", "its_own_atoms'_wavenumbers_cm⁻¹": [680, 456, 339], "formation_energy_eV": {"r²SCAN": -0.54, "HSE06": -0.44, "DD-PBE0": -1.1, "HISS": -1.21, "HSE06, relaxed": -0.58}, "of_which_the_images'_correction_in_r²SCAN_eV": 0.18, "to_add_for_a_free_energy_eV": {"against": "0.2 bar of O₂"}}], "between_the_charges'_forms_in_r²SCAN_Å": {"0 and −1": 1.4, "0 and −2": 1.1, "−1 and −2": 0.7}, "levels_from_the_conduction_edge_eV": {"(0/−2)": {"r²SCAN": -0.53, "HSE06": -0.58, "DD-PBE0": -0.9, "HISS": -0.96, "HSE06, relaxed": -0.65}, "(0/−1)": {"r²SCAN": 0.09, "HSE06": 0.24, "DD-PBE0": -0.08, "HISS": -0.07, "HSE06, relaxed": 0.19}, "(−1/−2)": {"r²SCAN": -1.15, "HSE06": -1.4, "DD-PBE0": -1.73, "HISS": -1.85, "HSE06, relaxed": -1.49}}, "those_levels_over_the_valence_edge_eV": {"(0/−2)": {"r²SCAN": 0.74, "HSE06": 1.65, "DD-PBE0": 2.06, "HISS": 2.18, "HSE06, relaxed": 1.71}, "(0/−1)": {"r²SCAN": 1.36, "HSE06": 2.47, "DD-PBE0": 2.89, "HISS": 3.07, "HSE06, relaxed": 2.55}, "(−1/−2)": {"r²SCAN": 0.12, "HSE06": 0.83, "DD-PBE0": 1.24, "HISS": 1.29, "HSE06, relaxed": 0.87}}, "correlation_energy_U,_the_second_electron's_level_less_the_first's_eV": {"r²SCAN": -1.24, "HSE06": -1.64, "DD-PBE0": -1.65, "HISS": -1.78, "HSE06, relaxed": -1.68}, "stablest_of_these_charges_at_the_conduction_edge,_before_any_hop": {"r²SCAN": "−2", "HSE06": "−2", "DD-PBE0": "−2", "HISS": "−2", "HSE06, relaxed": "−2"}, "those_methods_agree_on_it": true, "notes": ["Adding this defect and undoing it lowered the cell by 0.18 eV in r²SCAN, so the search began again from the lower cell, in which the chosen O may have moved, and all values are counted from that.", "At charge −2, a lower form was kept from the search before that. Its film's change may include the difference between the two cells.", "At charge −1, r²SCAN's search also reached a form that is 0.29 eV lower, but isn't counted, as it traps its charge on other atoms."], "note_on_the_runs": "A run of rough relaxations has up to four, with the time of all and the steps of the longest.", "run_times": ["rough r²SCAN relaxations of a search, in our DFT code, 105 runs (180 to 181 atoms): 68 to 3,599 s each on 4 vCPUs (AMD EPYC, Intel Xeon).", "relaxations with a learned potential, and not DFT, 6 runs (181 atoms): 6 to 12 s each on one shared H100.", "r²SCAN relaxation and single point, in our DFT code, 7 runs (180 to 181 atoms): 177 to 723 s each on 8 vCPUs (AMD EPYC, Intel Xeon).", "single points in HSE06, DD-PBE0, HISS, with the search for lower states, in our DFT code, 4 runs (180 to 181 atoms): 40 to 125 s each on one H100.", "HSE06 relaxation and single point, in our DFT code, 6 runs (180 to 181 atoms): 24 to 87 s each on one H100.", "r²SCAN force constants by finite differences, in our DFT code, 3 runs (180 to 181 atoms): 222 to 605 s each on 8 vCPUs (AMD EPYC, Intel Xeon).", "the molecule O₂ in each method, in our DFT code (2 atoms): 43 s on one H200.", "rough r²SCAN relaxations of a search, in our DFT code (180 atoms): 44 s on 8 vCPUs (AMD EPYC).", "single points in r²SCAN, HSE06, DD-PBE0, HISS, with the search for lower states, in our DFT code (180 atoms): 142 s on one H100.", "single points in HSE06, with the search for lower states, in our DFT code (180 atoms): 41 s on one H100."]}